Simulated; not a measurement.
{"series": "added X (7.4 per nm², or 3/4 for each (1×1) cell of the unreconstructed face), on bare HfN(100)", "what_changes": "the halogen X", "about": "These values are gathered from the members' own records, and the series may have further members that aren't given here. A pair of members is compared in the methods that have both. The methods disagree on it if two put it in opposite orders, each by more than any stated margin, and it's otherwise too close to tell if one is within that margin. Signs are counted likewise. A percentage is null where the mean size is within the margin. Agreement between methods doesn't show that they're right.", "quantities": [{"quantity": "the mean energy of 1/2 X₂(g) → X(surface), in eV", "methods_and_checks": ["r²SCAN+rVV10, on the lowest structures that a search on learned potentials and DFT's relaxations found. A mean or a change counts from the starting surface. RPBE and rev-vdW-DF2 are single points on the r²SCAN+rVV10 structures and lattice, and of those only rev-vdW-DF2 has dispersion. The cell keeps the untreated lattice, so a modified layer can be strained. Energies have no zero-point, thermal or spin–orbit terms, and none is a barrier. These values haven't been checked against measurements."], "members": [{"member": "F", "note": "The added atoms lie on the surface, and break none of its back bonds. Its own record lists a doubt.", "r²SCAN+rVV10": -5.35, "RPBE": -4.76, "rev-vdW-DF2": -4.96}, {"member": "Cl", "note": "The added atoms lie on the surface, and break none of its back bonds. Its own record lists a doubt.", "r²SCAN+rVV10": -3.4, "RPBE": -2.67, "rev-vdW-DF2": -3.02}, {"member": "Br", "note": "The added atoms lie on the surface, and break none of its back bonds. Its own record lists a doubt.", "r²SCAN+rVV10": -3.0, "RPBE": -2.18, "rev-vdW-DF2": -2.62}, {"member": "I", "note": "The added atoms lie on the surface, and break none of its back bonds. Its own record lists a doubt.", "r²SCAN+rVV10": -2.31, "RPBE": -1.42, "rev-vdW-DF2": -1.99}], "agreement": {"margin": 0.03, "all methods": {"on_each_member's_sign": {"agree": 4, "disagree": 0}, "on_each_pair's_order": {"agree": 6, "disagree": 0}}, "RPBE against r²SCAN+rVV10": {"on_each_member's_sign": {"agree": 4, "disagree": 0}, "on_each_pair's_order": {"agree": 6, "disagree": 0}, "mean_difference": 0.757, "mean_absolute_difference_as_percent_of_the_mean_size": 21.6, "mean_absolute_difference_in_changes_between_members_as_percent_of_their_mean_size": 10.4}, "rev-vdW-DF2 against r²SCAN+rVV10": {"on_each_member's_sign": {"agree": 4, "disagree": 0}, "on_each_pair's_order": {"agree": 6, "disagree": 0}, "mean_difference": 0.367, "mean_absolute_difference_as_percent_of_the_mean_size": 10.5, "mean_absolute_difference_in_changes_between_members_as_percent_of_their_mean_size": 2.2}}}, {"quantity": "the change of the work function, in eV", "methods_and_checks": ["r²SCAN+rVV10, on the lowest structures that a search on learned potentials and DFT's relaxations found. A mean or a change counts from the starting surface. RPBE and rev-vdW-DF2 are single points on the r²SCAN+rVV10 structures and lattice, and of those only rev-vdW-DF2 has dispersion. The cell keeps the untreated lattice, so a modified layer can be strained. Energies have no zero-point, thermal or spin–orbit terms, and none is a barrier. These values haven't been checked against measurements."], "members": [{"member": "F", "note": "Its own record lists a doubt.", "r²SCAN+rVV10": 3.63, "RPBE": 3.65, "rev-vdW-DF2": 3.42}, {"member": "Cl", "note": "Its own record lists a doubt.", "r²SCAN+rVV10": 3.26, "RPBE": 3.31, "rev-vdW-DF2": 2.99}, {"member": "Br", "note": "Its own record lists a doubt.", "r²SCAN+rVV10": 2.83, "RPBE": 2.84, "rev-vdW-DF2": 2.53}, {"member": "I", "note": "Its own record lists a doubt.", "r²SCAN+rVV10": 2.33, "RPBE": 2.32, "rev-vdW-DF2": 2.01}], "agreement": {"margin": 0.03, "all methods": {"on_each_member's_sign": {"agree": 4, "disagree": 0}, "on_each_pair's_order": {"agree": 6, "disagree": 0}}, "RPBE against r²SCAN+rVV10": {"on_each_member's_sign": {"agree": 4, "disagree": 0}, "on_each_pair's_order": {"agree": 6, "disagree": 0}, "mean_difference": 0.0175, "mean_absolute_difference_as_percent_of_the_mean_size": 0.7, "mean_absolute_difference_in_changes_between_members_as_percent_of_their_mean_size": 4.4}, "rev-vdW-DF2 against r²SCAN+rVV10": {"on_each_member's_sign": {"agree": 4, "disagree": 0}, "on_each_pair's_order": {"agree": 6, "disagree": 0}, "mean_difference": -0.275, "mean_absolute_difference_as_percent_of_the_mean_size": 9.1, "mean_absolute_difference_in_changes_between_members_as_percent_of_their_mean_size": 8.3}}}, {"quantity": "the energy to take off HfX(g), in eV", "methods_and_checks": ["r²SCAN+rVV10. Each value is one local removal from the lowest structure that a search found, with ligands from within 5 Å. What stays behind was only relaxed, so a value is an upper bound, and can jump by several eV between members with the atom that was within reach and how well its hole heals. All the methods share those structures, so their agreement doesn't make such a jump a trend in etching. None has been checked against a measurement. RPBE and rev-vdW-DF2 are single points on the r²SCAN+rVV10 structures and lattice, and of those only rev-vdW-DF2 has dispersion. The cell keeps the untreated lattice, so a modified layer can be strained. Energies have no zero-point, thermal or spin–orbit terms, and none is a barrier."], "members": [{"member": "F", "note": "Bonds cut: 5 Hf–N. It had 1 of its 1 ligand already. Its own record lists a doubt.", "r²SCAN+rVV10": 7.41, "RPBE": 5.79, "rev-vdW-DF2": 7.16}, {"member": "Cl", "note": "Bonds cut: 5 Hf–N. It had 1 of its 1 ligand already. Its own record lists a doubt.", "r²SCAN+rVV10": 7.77, "RPBE": 5.82, "rev-vdW-DF2": 7.6}, {"member": "Br", "note": "Bonds cut: 5 Hf–N. It had 1 of its 1 ligand already. Its own record lists a doubt.", "r²SCAN+rVV10": 7.87, "RPBE": 5.74, "rev-vdW-DF2": 7.69}, {"member": "I", "note": "Bonds cut: 5 Hf–N and 4 Hf–I. It had 1 of its 1 ligand, but by the net change it left 1 of those behind, and took 1 from other atoms. Its own record lists a doubt.", "r²SCAN+rVV10": 7.17, "RPBE": 4.89, "rev-vdW-DF2": 7.15}], "agreement": {"margin": 0.03, "all methods": {"on_each_member's_sign": {"agree": 4, "disagree": 0}, "on_each_pair's_order": {"agree": 2, "disagree": 2, "too_close_to_tell": 2}}, "RPBE against r²SCAN+rVV10": {"on_each_member's_sign": {"agree": 4, "disagree": 0}, "on_each_pair's_order": {"agree": 3, "disagree": 2, "too_close_to_tell": 1}, "mean_difference": -1.99, "mean_absolute_difference_as_percent_of_the_mean_size": 26.4, "mean_absolute_difference_in_changes_between_members_as_percent_of_their_mean_size": 87.8}, "rev-vdW-DF2 against r²SCAN+rVV10": {"on_each_member's_sign": {"agree": 4, "disagree": 0}, "on_each_pair's_order": {"agree": 5, "disagree": 0, "too_close_to_tell": 1}, "mean_difference": -0.155, "mean_absolute_difference_as_percent_of_the_mean_size": 2.1, "mean_absolute_difference_in_changes_between_members_as_percent_of_their_mean_size": 28.5}}}, {"quantity": "the energy to take off HfX₄(g), in eV", "methods_and_checks": ["r²SCAN+rVV10. Each value is one local removal from the lowest structure that a search found, with ligands from within 5 Å. What stays behind was only relaxed, so a value is an upper bound, and can jump by several eV between members with the atom that was within reach and how well its hole heals. All the methods share those structures, so their agreement doesn't make such a jump a trend in etching. None has been checked against a measurement. RPBE and rev-vdW-DF2 are single points on the r²SCAN+rVV10 structures and lattice, and of those only rev-vdW-DF2 has dispersion. The cell keeps the untreated lattice, so a modified layer can be strained. Energies have no zero-point, thermal or spin–orbit terms, and none is a barrier."], "members": [{"member": "F", "note": "Bonds cut: 5 Hf–N and 3 Hf–F. It had 1 of its 4 ligands, and took 3 from other atoms. Its own record lists a doubt.", "r²SCAN+rVV10": 4.98, "RPBE": 2.86, "rev-vdW-DF2": 4.3}, {"member": "Cl", "note": "Bonds cut: 3 Hf–Cl and 5 Hf–N. It had 1 of its 4 ligands, and took 3 from other atoms. Its own record lists a doubt.", "r²SCAN+rVV10": 5.2, "RPBE": 2.29, "rev-vdW-DF2": 4.65}, {"member": "Br", "note": "Bonds cut: 5 Hf–N and 4 Hf–Br. It had 2 of its 4 ligands, and took 2 from other atoms. Its own record lists a doubt.", "r²SCAN+rVV10": 5.25, "RPBE": 1.87, "rev-vdW-DF2": 4.7}, {"member": "I", "note": "Bonds cut: 5 Hf–N and 5 Hf–I. It had 1 of its 4 ligands, and took 3 from other atoms. Its own record lists a doubt.", "r²SCAN+rVV10": 4.54, "RPBE": 0.66, "rev-vdW-DF2": 4.16}], "agreement": {"margin": 0.03, "all methods": {"on_each_member's_sign": {"agree": 4, "disagree": 0}, "on_each_pair's_order": {"agree": 3, "disagree": 3}}, "RPBE against r²SCAN+rVV10": {"on_each_member's_sign": {"agree": 4, "disagree": 0}, "on_each_pair's_order": {"agree": 3, "disagree": 3}, "mean_difference": -3.07, "mean_absolute_difference_as_percent_of_the_mean_size": 61.5, "mean_absolute_difference_in_changes_between_members_as_percent_of_their_mean_size": 244.7}, "rev-vdW-DF2 against r²SCAN+rVV10": {"on_each_member's_sign": {"agree": 4, "disagree": 0}, "on_each_pair's_order": {"agree": 6, "disagree": 0}, "mean_difference": -0.54, "mean_absolute_difference_as_percent_of_the_mean_size": 10.8, "mean_absolute_difference_in_changes_between_members_as_percent_of_their_mean_size": 38.3}}}]}